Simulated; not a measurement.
{"formula": "Eu2O2(SO4)", "space_group": "C2/c", "property": "relaxed structure and ground state", "method": {"name": "r²SCAN0", "program": "dft", "in_general": "The crystal is relaxed with density functional theory in a plane-wave PAW code, using r²SCAN0, a hybrid of r²SCAN with a quarter of exact exchange, with spin. DFT starts from a learned potential's guess (PET-MAD or PET-OMat) where that lies near the starting structure, and from the starting structure too where the guess goes far. A few collinear magnetic orders are tried wherever a moment survives, and the relaxation keeps the starting symmetry unless such an order lowers it. All this is at 0 K, for perfectly ordered crystals, without zero-point energy, spin–orbit coupling, a Hubbard U or long-range dispersion forces. Here r²SCAN relaxes each crystal first and searches its magnetic orders. r²SCAN0 then relaxes it again on a coarser k-mesh, and its energy is corrected to the usual mesh by the change that r²SCAN shows between the two. In HSE06, where we tested it, that leaves an error of about 2 meV per atom in an insulator, and up to 20 in a metal. Where both functionals give a crystal no moments and a gap of over 0.15 eV, and r²SCAN shows that the coarser mesh displaces its structure, that is corrected in the same way."}, "notes": ["Eu's 4f electrons are in the valence. Functionals often place such levels poorly, and we haven't tested r²SCAN0 on them."], "caution": "Some of these results are doubtful; see the notes after them.", "structure": {"cell": {"a": 13.752, "b": 4.162, "c": 8.066, "beta": 107.41}, "sites": [["Eu", "8f", 0.1692, 0.0077, 0.084], ["S", "4e", 0, 0.4465, 0.25], ["O", "8f", 0.0006, 0.2376, 0.3976], ["O", "8f", 0.0916, 0.3561, 0.7956], ["O", "8f", 0.2461, 0.4833, 0.6232]], "relaxed_in": "r²SCAN0", "starting_structure": "a measured one from the Crystallography Open Database", "before_relaxation": {"space_group": "C2/c", "cell": {"a": 13.67, "b": 4.193, "c": 8.139, "beta": 107.46}, "sites": [["Eu", "8f", 0.1698, 0.0046, 0.0847], ["S", "4e", 0, 0.4598, 0.25], ["O", "8f", 0.0003, 0.2309, 0.3951], ["O", "8f", 0.0925, 0.3553, 0.7958], ["O", "8f", 0.2461, 0.4889, 0.6237]]}}, "values": {"volume_Å3_per_atom": 12.24, "density_g_per_cm3": 6.51, "formation_energy_eV_per_atom": -2.635, "band_gap_eV": 4.42, "least_direct_gap_eV": 4.42, "magnetic_order": "ferromagnetic", "net_spin_moment_μB_per_formula_unit": 12.0, "largest_atomic_spin_moment_μB": 5.9}, "measured": ["Measured at an unlisted temperature: a = 13.670 Å, b = 4.193 Å, c = 8.139 Å and β = 107.46° (Zeitschrift für anorganische und allgemeine Chemie 628, 2171, 2002; COD 1531329). The relaxed volume is 1.0% smaller. In the measured cell, the relaxed fractional coordinates put every atom within 0.06 Å of its measured place."], "notes_on_the_results": {"notes": ["Relaxed Eu₂O₂(SO₄): space group C2/c, 18 atoms in the primitive cell, 12.24 Å³ per atom, 6.51 g/cm³", "Neighbours: Eu has 8 O at 2.28 to 2.73 Å [1 more O at 3.19 Å]. S has 4 O (2 at 1.46 and 2 at 1.47 Å). O1 has 1 S at 1.47 Å and 2 Eu at 2.57 Å. O2 has 1 S at 1.46 Å and 2 Eu at 2.68 and 2.73 Å. O3 has 4 Eu at 2.28 to 2.35 Å. The shortest Eu–Eu distance is 3.56 Å.", "Formation energy: −2.635 eV per atom, from distorted bcc Eu (space group Cmme, antiferromagnetic in the lowest state that our search found in r²SCAN0), orthorhombic S₈ (space group Fddd) and O₂ molecules.", "A moment of about 6 μB marks Eu as trivalent, or nearly so. The real trivalent ion has no moment in its ground state, since its orbital moment, which is left out here, cancels its spin. Functionals also tend to put its one empty majority-spin 4f level too low, which can make a gap far too narrow.", "Magnetism: ferromagnetic, with a net moment of 12.00 μB per formula unit (μ₀M = 1.270 T). The moments within atomic spheres, whose radii are about 0.4 of each atom's shortest bond and so grow with it, are Eu 5.90, O3 −0.05 μB. r²SCAN's lowest order has no gap, so the orders were also searched in r²SCAN with a U, and its best with opposed spins was then relaxed in r²SCAN0, as were parallel spins. In r²SCAN0 it lies 0.7 meV per Eu below them, which is too little to rank them. In r²SCAN itself, the best order with opposed spins lies 0.3 meV per Eu above parallel spins.", "r²SCAN0 began from r²SCAN's result, and ran on a coarser k-mesh. r²SCAN makes this crystal a metal, unlike r²SCAN0, so it can't correct the energy for that mesh, which may leave it off by a few meV per atom.", "r²SCAN had relaxed the crystal to 12.44 Å³ per atom.", "The first relaxation, in r²SCAN, ended with no gap, so r²SCAN0 was also started from the starting structure. That start ended within 4 meV per atom of the first, which is too near to rank them on these k-meshes. The first one's result is given.", "Band gap (r²SCAN0): 4.42 eV, direct, at the zone-boundary point k = (1, 0, 0). Both edges belong to the majority spin. The valence bands are as high at Γ, to within 0.01 eV. On this structure r²SCAN's gap is 0.05 eV, and its least direct gap within one spin is 0.07 eV. Here k is in the reciprocal axes of the conventional cell."], "on_the_method": {"caveats": ["A moment of about 6 μB marks Eu as trivalent, or nearly so. The real trivalent ion has no moment in its ground state, since its orbital moment, which is left out here, cancels its spin. Functionals also tend to put its one empty majority-spin 4f level too low, which can make a gap far too narrow."]}}, "run_times": {"this_calculation": ["r²SCAN single point, 4 runs (18 atoms, spin-polarised): from 11 s (36 k-points) to 47 s (60 k-points) on 4 vCPUs, summing to 1.8 min.", "r²SCAN single point, 42 runs (spin-polarised): from 7 s (18 atoms, 108 k-points, light settings) to 3.1 min (36 atoms, 210 k-points) on 16 vCPUs, summing to 23 min.", "r²SCAN relaxation (18 atoms, 200 k-points, spin-polarised, 6 steps): 21 s on 16 vCPUs (AMD EPYC).", "r²SCAN+U single point, 18 runs (18 atoms, spin-polarised): from 6 s (24 k-points, light settings) to 59 s (60 k-points) on 4 vCPUs, summing to 7.3 min.", "r²SCAN+U single point, 18 runs (spin-polarised): from 7 s (36 atoms, 18 k-points, light settings) to 2.1 min (18 atoms, 240 k-points) on 16 vCPUs, summing to 8.0 min.", "r²SCAN+U search for the lowest filling of the orbitals, 4 runs (18 atoms, 16 k-points, spin-polarised, light settings): 8 s to 4.0 min each on 4 vCPUs, summing to 5.6 min.", "r²SCAN0 single point, 3 runs (18 atoms, 36 k-points, spin-polarised): 64 to 77 s each on 16 vCPUs, summing to 3.6 min.", "r²SCAN0 single point, 4 runs (36 atoms, 18 k-points, spin-polarised): 46 s to 2.0 min each on 32 vCPUs, summing to 5.5 min.", "PBEsol+U single point, 12 runs (spin-polarised): from 6 s (18 atoms, 16 k-points) to 72 s (36 atoms, 8 k-points) on 4 vCPUs, summing to 4.5 min.", "PBEsol+U search for the lowest filling of the orbitals, 6 runs (spin-polarised, light settings): from 55 s (18 atoms, 16 k-points) to 11 min (36 atoms, 8 k-points) on 4 vCPUs, summing to 30 min.", "r²SCAN0 single point, 2 runs (18 atoms, 36 k-points, spin-polarised): 7.7 to 12 min each on 16 vCPUs.", "r²SCAN0 single point, 4 runs (36 atoms, 18 k-points, spin-polarised): 11 to 28 min each on 32 vCPUs, summing to 70 min.", "r²SCAN0 relaxation, 4 runs (36 atoms, 18 k-points, spin-polarised, 6 steps): 2.1 to 3.9 min each on 32 vCPUs, summing to 11 min.", "r²SCAN0 relaxation, 2 runs (18 atoms, 36 k-points, spin-polarised): 4.0 min (7 steps) and 5.8 min (6 steps) on 16 vCPUs (Intel Xeon).", "r²SCAN single point with band energies, 2 runs (18 atoms, 432 k-points, spin-polarised): 53 s (bands at 10 k-points) and 57 s (bands at 283 k-points) on 16 vCPUs (Intel Xeon).", "Together these used 68 vCPU-hours."]}}